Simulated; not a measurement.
{"formula": "C11H15NO3", "space_group": "P-1", "property": "Bader charges", "method": {"name": "r²SCAN+rVV10, with Bader's analysis of the density", "program": "our DFT code", "known_error": "In our tests on over 100 crystals, our DFT code's and VASP's mean charges of an element differed by 0.01 e in the median, and by about 0.3 e at most, in perchlorates, where our DFT code's match a calculation with all the electrons."}, "notes": ["Sites are numbered by element in the order of the structure's list, and are given only where an element's atoms differ by 0.05 e or more.", "A Bader charge is not an oxidation state: in a salt it's usually smaller, and in an alloy it also counts how the atoms share the space.", "Our own script averages the atoms' charges, and gives any maximum of the density on a bond between two like atoms of a non-metal or metalloid to those atoms.", "The remaining notes are on the crystal's structure and ground state.", "In a crystal of molecules, the gap in r²SCAN+rVV10 was typically 35 to 45% narrower than by G₀W₀ in our tests."], "values": {"mean_charges_e": {"C": 0.31, "H": 0.1, "O": -1.2, "N": -1.36}, "charges_of_unlike_sites_e": {"C1": 0.42, "C2": 1.62, "C3": 0.42, "C4": 0.01, "C5": 0.02, "C6": 0.44, "C7": -0.03, "C8": -0.02, "C9": 0.01, "C10": 0.55, "C11": 0.02, "H1": 0.02, "H2": -0.01, "H3": 0.06, "H4": 0.08, "H5": 0.03, "H6": 0.54, "H7": 0.01, "H8": 0.05, "H9": -0.01, "H10": 0.0, "H11": 0.01, "H12": 0.01, "H13": 0.08, "H14": 0.64, "H15": 0.0, "O1": -1.25, "O2": -1.15, "O3": -1.19}, "mean_basin_volumes_Å3": {"C": 8.5, "H": 6.1, "O": 15.7, "N": 13.6}}, "structure": {"cell": {"a": 5.034, "b": 9.106, "c": 11.82, "alpha": 67.07, "beta": 83.5, "gamma": 85.73}, "sites": [["C", "2i", 0.0172, 0.2789, 0.1301], ["C", "2i", 0.0271, 0.7899, 0.5488], ["C", "2i", 0.079, 0.7455, 0.6756], ["C", "2i", 0.1588, 0.6296, 0.3358], ["C", "2i", 0.1616, 0.6649, 0.1981], ["C", "2i", 0.2109, 0.7799, 0.3556], ["C", "2i", 0.2289, 0.6436, 0.8637], ["C", "2i", 0.2905, 0.6597, 0.7408], ["C", "2i", 0.42, 0.7422, 0.1263], ["C", "2i", 0.4771, 0.849, 0.2885], ["C", "2i", 0.4732, 0.8887, 0.1515], ["H", "2i", 0.0319, 0.4195, 0.6148], ["H", "2i", -0.0078, 0.7463, 0.1617], ["H", "2i", 0.0507, 0.8705, 0.3241], ["H", "2i", 0.1339, 0.2645, 0.0525], ["H", "2i", 0.1309, 0.5555, 0.1845], ["H", "2i", 0.2757, 0.1481, 0.2689], ["H", "2i", 0.315, 0.5398, 0.3769], ["H", "2i", 0.3475, 0.5828, 0.9402], ["H", "2i", 0.3163, 0.9811, 0.1169], ["H", "2i", 0.3368, 0.0583, 0.8956], ["H", "2i", 0.4086, 0.7751, 0.0275], ["H", "2i", 0.3649, 0.242, 0.6743], ["H", "2i", 0.468, 0.6174, 0.7012], ["H", "2i", 0.3866, 0.0412, 0.6184], ["H", "2i", 0.4127, 0.3445, 0.8468], ["O", "2i", 0.1779, 0.1397, 0.4939], ["O", "2i", 0.2281, 0.741, 0.4852], ["O", "2i", 0.4695, 0.0103, 0.6953], ["N", "2i", 0.1058, 0.2185, 0.2437]], "relaxed_in": "r²SCAN+rVV10", "starting_structure": "a measured one from the Crystallography Open Database"}, "ground_state": {"method": "r²SCAN+rVV10", "program": "our DFT code", "energy_above_hull_meV_per_atom": 146, "magnetic_order": "none"}, "notes_on_the_results": {"notes": ["The remaining notes are on the crystal's structure and ground state.", "Its volume ends 8% smaller than in the measured structure from which it began. The calculation leaves out thermal and zero-point expansion."]}, "run_times": {"this_property": ["Our DFT code, r²SCAN+rVV10 single point with Bader charges (60 atoms, 84 k-points): 33 s on 16 vCPUs (AMD EPYC)."]}}